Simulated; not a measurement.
{"formula": "CaCr2F10", "space_group": "C2", "property": "spontaneous polarisation and its reversal", "method": {"name": "r²SCAN+U (U = 1 eV on Cr), by the Berry phase along a path from a relaxed non-polar structure, at 0 K", "program": "The DFT code, with our own scripts for that structure, the path, the branch and the barrier", "known_error": "In our tests on 22 ferroelectric phases, the polarisation at 0 K was typically 28% from the one measured at finite temperature and usually too high, by half or more in all five with barriers under 5 meV per atom. At worst it was 6.6 times the measured one in SrBi₂Ta₂O₉ and 3.5 times in Sn₂P₂S₆, or 1.9 and 2.3 times other published values, which we took up only after seeing those misses. No measurement tests the barrier or the field."}, "notes": ["The polarisation is the change from the reference, a non-polar structure halfway to the reversed crystal, on the one branch that the Berry phase follows over 6 points of a path from there to the crystal, which are interpolated and not relaxed. It is the charge that this route carries, and one that moves other atoms, or turns whole molecules, can give another size or the opposite sign.", "The shifts of the crystal's sites run from the reference to the crystal, and are measured from the mean of the F atoms.", "The reference is the top of the path. Another route could be easier.", "References were sought only in the crystal's primitive cell. An antipolar order that needs a larger cell wasn't tried, and could lie far lower, even below the crystal.", "The remaining notes are on the crystal's structure and ground state.", "In our tests on five chlorides and bromides, the gap in r²SCAN with a U was up to 1.5 eV too narrow. We have tested no fluoride, whose gap may be several eV too narrow.", "r²SCAN+U can choose the wrong magnetic order, or give one to a crystal that really has none."], "caution": "Some of these results are doubtful; see the notes after them.", "values": {"spontaneous_polarisation_μC_per_cm2": 2.9, "switching_barrier_upper_bound_meV_per_atom": 10.1, "polar_well_depth_upper_bound_meV_per_atom": null, "ideal_switching_field_upper_bound_MV_per_cm": null, "its_components_along_the_axes_μC_per_cm2": {"b": 2.9}, "quanta_between_branches_μC_per_cm2": {"b": 53.7}, "shifts_along_the_polarisation_Å": {"Ca": 0.28, "Cr": 0.0, "F1": -0.49, "F2": 0.43, "F3": -0.02, "F4": 0.01, "F5": -0.14, "F6": 0.17}, "reference_band_gap_eV": 1.45, "reference_energy_above_the_crystal_meV_per_atom": null, "reference_structure": {"space_group": "C2/m", "cell": {"a": 8.933, "b": 6.524, "c": 7.564, "beta": 115.63}, "sites": [["Ca", "2a", 0, 0, 0], ["Cr", "4i", 0.4952, 0, 0.7464], ["F", "2b", 0, 0.5, 0], ["F", "2d", 0, 0.5, 0.5], ["F", "4i", 0.2753, 0, 0.1372], ["F", "4i", 0.2811, 0, 0.6371], ["F", "8j", 0.0071, 0.2241, 0.7665]]}}, "structure": {"cell": {"a": 8.908, "b": 6.437, "c": 7.423, "beta": 115.53}, "sites": [["Ca", "2a", 0, 0, 0], ["Cr", "4c", 0.0048, 0.4572, 0.2552], ["F", "2a", 0, 0.3811, 0], ["F", "2b", 0, 0.5247, 0.5], ["F", "4c", 0.0124, 0.73, 0.2022], ["F", "4c", 0.0238, 0.1833, 0.7296], ["F", "4c", 0.2188, 0.4362, 0.3683], ["F", "4c", 0.2235, 0.4834, 0.8688]], "relaxed_in": "r²SCAN+U (U = 1 eV on Cr)", "starting_structure": "a calculated one from the Materials Project"}, "ground_state": {"method": "r²SCAN+U", "program": "dft", "energy_above_hull_meV_per_atom": 12, "magnetic_order": "antiferromagnetic"}, "notes_on_the_results": {"notes": ["Relaxed with its symmetry held, the reference came out 10.1 meV per atom above the crystal. It is given with its own axes, origin and order of sites.", "The ideal field, which is too unsure to be given as a value, came out as 59.1 MV/cm, from the path's steepest slope of the energy against the polarisation, with the whole crystal turning over at once. Real crystals switch at far lower fields, by moving the walls between domains, if they don't break down first.", "The path has a gap at every point that was calculated.", "With a U this crystal's electrons have several states, which weren't searched again in the reference. That could therefore lie lower, so its energy, the well's depth and the field aren't given as values. Where a reference slides back into the crystal, it is relaxed again from a symmetric filling of the orbitals, which can leave it tens of meV per atom too high."]}, "run_times": {"this_property": ["r²SCAN+U relaxation (13 atoms, 60 k-points, spin-polarised, 6 steps): 27 s on 16 vCPUs (AMD EPYC).", "r²SCAN+U single point (13 atoms, 245 k-points, spin-polarised): 35 s on 16 vCPUs (AMD EPYC).", "r²SCAN+U single point with band energies, 2 runs (13 atoms, 245 k-points, spin-polarised): 53 s (bands at 118 k-points) and 69 s (bands at 190 k-points) on 16 vCPUs (AMD EPYC).", "r²SCAN+U single point with Berry-phase polarisation, 6 runs (13 atoms, 180 k-points, spin-polarised): 26 to 47 s each on 16 vCPUs (AMD EPYC), summing to 3.5 min.", "Together these used 1.8 vCPU-hours."]}}